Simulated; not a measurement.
{"formula": "MoSe2", "space_group": "P6_3/mmc", "property": "a dopant's or impurity's charge states, levels and formation energy", "of": {"defect": "As on Mo's site"}, "series": ["Guests on Mo's site in MoSe2 (P6_3/mmc)", "As on Mo's site in different crystals"], "results": {"r²SCAN+rVV10": {"method": {"name": "r²SCAN+rVV10 supercell at one k-point, searched from several starting structures in PBEsol, corrected for its size, and set against HSE06's band edges, with the energies of the states that are stable or nearly so from a larger supercell of 114 atoms at four k-points", "program": "VASP 6.6.1 for the supercells and the alignment of the band edges, and our DFT code for the host's permittivities, gap in HSE06 and competing phases, with our own scripts for the search, the relaxations and the size correction", "known_error": "As it's run here, 16 levels of single donors were 0.12 eV from measured ones on average, or 39% of their mean depth. It gave no value for 4 more, which may be the harder ones. The tests of the method as it's run here weren't blind: the calculation, and our rules for which values count, were refined after results on those cases had been seen, though nothing was fitted to them. With earlier builds and no larger supercell, a blind test missed our pass mark on 20 donors, whose depths were 0.15 eV from measured ones on average (75% of the mean depth). Formation energies were checked only for 8 interstitial 3d metals in Si, and were 0.43 eV (16%) from measured ones on average, and mostly too low.", "formation_energies": "They are VASP's, all raised by 0.01 eV, which is our DFT code's difference from it on single points at a charge of −1, each with its own elements. That is because VASP's PAW files here are lighter."}, "values": {"host_band_gap_in_HSE06_eV": 1.39, "stable_charges": [0, -1, -2], "further_charges_may_be_stable": true, "transition_levels": [{"charges": "0/-1", "above_valence_band_eV": 0.49, "below_conduction_band_eV": 0.9}, {"charges": "-1/-2", "above_valence_band_eV": 1.16, "below_conduction_band_eV": 0.23}], "formation_energy_with_fermi_level_at_valence_band_top_eV": {"0": 2.83, "-1": 3.32, "-2": 4.48, "-3": 6.04}, "formation_energy_with_fermi_level_in_mid_gap_eV": 2.62, "growth_for_these_energies": {"favours_the_defect": "most", "chemical_potentials_from_elements_at_0_K_eV": {"As": -0.34, "Mo": -2.27}, "in_equilibrium_with": ["elemental Se", "solid As₂Se₃ from the Materials Project"]}, "unpaired_electrons": {"0": 1, "-1": 0, "-2": 1}, "capture_of_a_carrier": {"check_of_the_relaxation_energy": {"method": "r²SCAN+rVV10 in VASP, on its own structures, corrected for each cell's size", "in_the_first_supercell_at_one_k_point_eV": 0.03, "in_114_atoms_with_four_k_points_eV": 0.04}, "charge_before": 0, "captures": "electron", "zero_phonon_line_eV": 0.9, "relaxation_energy_eV": 0.03, "mean_phonon_energy_meV": null, "huang_rhys_factor": null, "classical_barrier_to_nonradiative_capture_eV": null, "emission_peak_if_radiative_eV": 0.88, "emission_width_at_300_K_eV": 0.09}}, "bader_charges": {"method": "Bader's partition of r²SCAN+rVV10's density in our DFT code, on VASP's structures and spins, in units of e. They are usually much smaller than formal charges.", "by_the_cell's_charge": {"+1": {"guest": 0.4, "atom_that_it_replaces": 1.07, "nearest_neighbours": [{"element": "Mo", "count": 2, "mean_charge": 1.09, "in_the_perfect_crystal": 1.07}, {"element": "Se", "count": 5, "mean_charge": -0.42, "in_the_perfect_crystal": -0.53}]}, "0": {"guest": 0.43, "atom_that_it_replaces": 1.07, "nearest_neighbours": [{"element": "Mo", "count": 2, "mean_charge": 1.07, "in_the_perfect_crystal": 1.07}, {"element": "Se", "count": 5, "mean_charge": -0.45, "in_the_perfect_crystal": -0.53}]}, "−1": {"guest": 0.44, "atom_that_it_replaces": 1.07, "nearest_neighbours": [{"element": "Mo", "count": 2, "mean_charge": 1.06, "in_the_perfect_crystal": 1.07}, {"element": "Se", "count": 5, "mean_charge": -0.49, "in_the_perfect_crystal": -0.53}]}, "−2": {"guest": 0.45, "atom_that_it_replaces": 1.07, "nearest_neighbours": [{"element": "Mo", "count": 2, "mean_charge": 1.05, "in_the_perfect_crystal": 1.07}, {"element": "Se", "count": 6, "mean_charge": -0.55, "in_the_perfect_crystal": -0.53}]}}}, "second_code": {"method": "Our DFT code repeated the stable states in r²SCAN+rVV10 as single points on VASP's structures and spins, with its own PAW files and its own energies of the elements. It then searched each for a lower electronic state, with the spin free and the atoms held. The structures, the band edges, any change in a larger supercell and any hydrogen-like estimate are taken from the first calculation, so those aren't checked.", "levels_above_valence_band": {"(0/−1)": {"VASP_eV": 0.49, "dft_eV": 0.5, "difference_as_percent_of_the_gap": 0.7}, "(−1/−2)": {"VASP_eV": 1.16, "dft_eV": 1.17, "difference_as_percent_of_the_gap": 0.1}}, "formation_energy_from_the_elements_in_mid_gap": {"VASP_eV": 4.53, "dft_eV": 4.54, "difference_as_percent": 0.2}, "search_by_charge": {"+1": "It found no state more than 0.05 eV lower.", "0": "It found no state more than 0.05 eV lower.", "−1": "It found no state more than 0.05 eV lower.", "−2": "It found no state more than 0.05 eV lower."}}, "g0w0": {"method": "Our DFT code ran G₀W₀ from r²SCAN, without spin–orbit coupling, on the host's own cell, with a k-mesh of 5×5×2, and on the defect's closed shells, with the supercell's 54 sites and one k-point. A closed shell's quasiparticle gives the level with the atoms held, and our own code corrects that for the cell's size, taking its charge as a point. It also adds the change that treating the layers as dielectric slabs makes to r²SCAN+rVV10's level in that cell. VASP's energy of the relaxation that follows is added where an electron leaves, and subtracted where one arrives. A level that takes several electrons at once is the mean of its steps. These levels weren't converged in the cell's size or checked against measurements, and a d or f level can depend strongly on the functional from which G₀W₀ starts.", "host's_gap_eV": 1.3, "levels": {"(0/−1)": {"r²SCAN+rVV10's_level_as_percent_of_HSE06's_gap": 35, "G₀W₀'s_level_above_its_valence_band_eV": 0.45, "as_percent_of_its_gap": 34, "steps": [{"from_charge": -1, "to_charge": 0, "G₀W₀'s_level_with_the_atoms_held_eV": 0.47, "r²SCAN+rVV10's_relaxation_energy_eV": 0.05, "change_in_a_larger_supercell_eV": -0.07}]}, "(−1/−2)": {"r²SCAN+rVV10's_level_as_percent_of_HSE06's_gap": 84, "G₀W₀'s_level_above_its_valence_band_eV": 1.17, "as_percent_of_its_gap": 89, "steps": [{"from_charge": -1, "to_charge": -2, "G₀W₀'s_level_with_the_atoms_held_eV": 1.26, "r²SCAN+rVV10's_relaxation_energy_eV": 0.06, "change_in_a_larger_supercell_eV": -0.04}]}}}}, "HSE06": {"method": {"name": "HSE06 supercell at one k-point, with the atoms relaxed from where r²SCAN+rVV10 left them after a search in PBEsol, and corrected for its size, with r²SCAN+rVV10's changes of energy in a larger supercell of 114 atoms at four k-points", "program": "Our DFT code, after the semilocal runs in VASP 6.6.1, with our own scripts for the search, the relaxations and the size correction", "known_error": "As it's run here, 19 levels of single donors were 0.10 eV from measured ones on average, or 32% of their mean depth. It gave no value for 1 more, which may be the harder ones. The tests of the method as it's run here weren't blind: the calculation, and our rules for which values count, were refined after results on those cases had been seen, though nothing was fitted to them. With an earlier build of VASP, no larger supercell and the atoms held, a blind test missed our pass mark on 20 donors, whose depths were 0.13 eV from measured ones on average (59% of the mean depth)."}, "values": {"host_band_gap_eV": 1.41, "stable_charges": null, "transition_levels": [{"charges": "+1/0", "above_valence_band_eV": null, "below_conduction_band_eV": null}, {"charges": "0/-1", "above_valence_band_eV": 0.43, "below_conduction_band_eV": 0.98}, {"charges": "-1/-2", "above_valence_band_eV": 1.09, "below_conduction_band_eV": 0.32}], "capture_of_a_carrier": {"check_of_the_relaxation_energy": {"method": "r²SCAN+rVV10 in VASP, on its own structures, corrected for each cell's size", "in_the_first_supercell_at_one_k_point_eV": 0.03, "in_114_atoms_with_four_k_points_eV": 0.04}, "charge_before": 0, "captures": "electron", "zero_phonon_line_eV": 0.98, "relaxation_energy_eV": 0.02, "mean_phonon_energy_meV": null, "huang_rhys_factor": null, "classical_barrier_to_nonradiative_capture_eV": null, "emission_peak_if_radiative_eV": 0.96, "emission_width_at_300_K_eV": 0.08}}}, "DD-RSH-CAM": {"method": {"name": "DD-RSH-CAM supercell at one k-point, with the atoms relaxed from where r²SCAN+rVV10 left them after a search in PBEsol, and corrected for its size, with r²SCAN+rVV10's changes of energy in a larger supercell of 114 atoms at four k-points", "program": "Our DFT code, after the semilocal runs in VASP 6.6.1, with our own scripts for the search, the relaxations and the size correction", "known_error": "As it's run here, 20 levels of single donors were 0.15 eV from measured ones on average, or 50% of their mean depth, and mostly too deep. The tests of the method as it's run here weren't blind: the calculation, and our rules for which values count, were refined after results on those cases had been seen, though nothing was fitted to them. With an earlier build of VASP, no larger supercell and the atoms held, a blind test missed our pass mark on 17 donors, whose depths were 0.19 eV from measured ones on average (79% of the mean depth)."}, "values": {"host_band_gap_eV": 1.38, "stable_charges": null, "transition_levels": [{"charges": "+1/0", "above_valence_band_eV": null, "below_conduction_band_eV": null}, {"charges": "0/-1", "above_valence_band_eV": 0.45, "below_conduction_band_eV": 0.93}, {"charges": "-1/-2", "above_valence_band_eV": 1.07, "below_conduction_band_eV": 0.31}], "capture_of_a_carrier": {"check_of_the_relaxation_energy": {"method": "r²SCAN+rVV10 in VASP, on its own structures, corrected for each cell's size", "in_the_first_supercell_at_one_k_point_eV": 0.03, "in_114_atoms_with_four_k_points_eV": 0.04}, "charge_before": 0, "captures": "electron", "zero_phonon_line_eV": 0.93, "relaxation_energy_eV": 0.02, "mean_phonon_energy_meV": null, "huang_rhys_factor": null, "classical_barrier_to_nonradiative_capture_eV": null, "emission_peak_if_radiative_eV": 0.91, "emission_width_at_300_K_eV": 0.08}}}}, "agreement": "This defect has no settled list of stable charges in HSE06 or DD-RSH-CAM, so the functionals aren't compared on those, or on whether it has donor or acceptor levels. Of the levels that can be compared, (−1/−2) differs most: r²SCAN+rVV10, HSE06 and DD-RSH-CAM put it 83%, 77% and 78% of the way up their gaps, and differ by 6% of the gap. Levels that aren't settled in HSE06 and DD-RSH-CAM are left out of this comparison, and may differ more. These results aren't independent: the hybrids start from r²SCAN+rVV10's structures and spins, or from each other's, and try no other charge, and r²SCAN+rVV10 takes HSE06's band edges.", "formation_energy_from_the_elements_in_mid_gap": {"about": "The guest comes from its element at 0 K, and any atom that it replaces returns to its own, so no compound limits their chemical potentials. The Fermi level is in the middle of HSE06's gap, and each method has its own lowest charge there. The elements have r²SCAN's structures and magnetic orders in each method, but for weak moments and moves worth under 0.05 eV, and any change that r²SCAN found in a larger supercell is added in each. Unless it's noted otherwise, the r²SCAN and rev-vdW-DF2 values are VASP's, shifted by our DFT code's difference from it on single points in r²SCAN. The HSE06 value comes from the same code and supercells as its levels, with no dispersion forces. The rev-vdW-DF2 value comes from single points in VASP on r²SCAN's structures and spins, at each charge within 0.5 eV of the lowest in r²SCAN. HSE06's and rev-vdW-DF2's formation energies haven't been checked against measurements.", "r²SCAN+rVV10": {"program": "VASP, shifted towards our DFT code", "charge": -1, "energy_eV": 4.54}, "HSE06": {"no_value": "It isn't settled in this method."}, "rev-vdW-DF2": {"program": "VASP, shifted towards our DFT code", "charge": -1, "energy_eV": 4.14}, "agreement": {"on_the_sign": "they agree", "spread_eV": 0.4, "spread_as_percent_of_the_mean_size": 9}}, "explaining_quantities": {"about": "These are for the first supercell, and the charges that came out stable, except those whose energy is only an estimate. Each functional relaxes from the last one's structure, and stops once it's predicted to gain under 8 meV more (16 in r²SCAN, after its first step), so distances may be a few hundredths of an Å off its own minimum, or still the last one's. One k-point can split bonds that should be equal, by as much as 6% for a soft centre in a narrow gap, and so a splitting of that size doesn't show a real distortion. A guest's move off its site may be false too. Orbitals are Kohn–Sham ones at the supercell's one k-point, which misses the band edges, and count from that functional's own valence-band top with no correction for the cell's charge, so they aren't transition levels. The nearest atoms needn't all be bonded.", "host_band_edges_on_r²SCAN+rVV10's_structure_with_the_mean_potentials_aligned": {"r²SCAN+rVV10": {"valence_band_top_eV": 0.0, "conduction_band_bottom_eV": 0.98}, "HSE06": {"valence_band_top_eV": -0.24, "conduction_band_bottom_eV": 1.15}}, "host_static_permittivity_in_r²SCAN_principal_values": [6.8, 16.4, 16.4], "r²SCAN+rVV10": {"moments_and_shares": "within VASP's atomic spheres", "nearest_atoms_of_the_replaced_atom_Å": {"Se": [2.52, 2.52, 2.53, 2.53, 2.53, 2.53]}, "by_charge": {"+1": {"is_settled": false, "nearest_atoms_Å": {"Se": [2.49, 2.5, 2.51, 2.51, 2.99], "Mo": [2.81, 2.82]}, "guest_off_its_site_Å": 0.64, "largest_move_of_a_host_atom_Å": 0.19, "the_cell's_moment_μB": 0, "highest_filled_orbital": {"eV": -0.31, "percent_on_the_guest": 1}, "lowest_empty_orbital": {"eV": -0.04, "percent_on_the_guest": 2}}, "0": {"nearest_atoms_Å": {"Se": [2.48, 2.48, 2.52, 2.51, 2.79], "Mo": [2.85, 2.86]}, "guest_off_its_site_Å": 0.61, "largest_move_of_a_host_atom_Å": 0.21, "the_cell's_moment_μB": 1, "moment_on_the_guest_μB": 0.0, "highest_filled_orbital": {"eV": -0.07, "percent_on_the_guest": 1}, "lowest_empty_orbital": {"eV": 0.26, "percent_on_the_guest": 2}}, "-1": {"no_atom_moved_in_this_functional": true, "nearest_atoms_Å": {"Se": [2.51, 2.52, 2.52, 2.52, 2.85, 3.07], "Mo": [2.88, 2.89]}, "guest_off_its_site_Å": 0.57, "largest_move_of_a_host_atom_Å": 0.2, "the_cell's_moment_μB": 0, "highest_filled_orbital": {"eV": 0.32, "percent_on_the_guest": 2}, "lowest_empty_orbital": {"eV": 0.86, "percent_on_the_guest": 4}}, "-2": {"no_atom_moved_in_this_functional": true, "nearest_atoms_Å": {"Se": [2.54, 2.54, 2.54, 2.54, 2.95, 2.97], "Mo": [2.91, 2.92]}, "guest_off_its_site_Å": 0.52, "largest_move_of_a_host_atom_Å": 0.18, "the_cell's_moment_μB": 1, "moment_on_the_guest_μB": 0.02, "highest_filled_orbital": {"eV": 0.86, "percent_on_the_guest": 4}, "lowest_empty_orbital": {"eV": 1.16, "percent_on_the_guest": 2}}}}, "HSE06": {"moments_and_shares": "Hirshfeld's and Voronoi's, in our DFT code", "nearest_atoms_of_the_replaced_atom_Å": {"Se": [2.51, 2.51, 2.51, 2.51, 2.52, 2.52]}, "by_charge": {"+1": {"is_settled": false, "nearest_atoms_Å": {"Se": [2.48, 2.48, 2.49, 2.49, 2.93], "Mo": [2.77, 2.77]}, "guest_off_its_site_Å": 0.7, "largest_move_of_a_host_atom_Å": 0.22, "the_cell's_moment_μB": 0, "highest_filled_orbital": {"eV": -0.35, "percent_on_the_guest": 0}, "lowest_empty_orbital": {"eV": 0.4, "percent_on_the_guest": 3}}, "0": {"is_settled": false, "nearest_atoms_Å": {"Se": [2.46, 2.47, 2.5, 2.5, 2.78], "Mo": [2.85, 2.86]}, "guest_off_its_site_Å": 0.61, "largest_move_of_a_host_atom_Å": 0.22, "the_cell's_moment_μB": 1, "moment_on_the_guest_μB": 0.0, "highest_filled_orbital": {"eV": -0.11, "percent_on_the_guest": 2}, "lowest_empty_orbital": {"eV": 0.67, "percent_on_the_guest": 3}}, "-1": {"is_settled": false, "nearest_atoms_Å": {"Se": [2.49, 2.49, 2.49, 2.5, 2.85, 3.07], "Mo": [2.87, 2.88]}, "guest_off_its_site_Å": 0.57, "largest_move_of_a_host_atom_Å": 0.19, "the_cell's_moment_μB": 0, "highest_filled_orbital": {"eV": 0.31, "percent_on_the_guest": 3}, "lowest_empty_orbital": {"eV": 1.29, "percent_on_the_guest": 5}}, "-2": {"is_settled": false, "nearest_atoms_Å": {"Se": [2.52, 2.52, 2.52, 2.52, 2.95, 2.97], "Mo": [2.9, 2.91]}, "guest_off_its_site_Å": 0.53, "largest_move_of_a_host_atom_Å": 0.17, "the_cell's_moment_μB": 1, "moment_on_the_guest_μB": 0.04, "highest_filled_orbital": {"eV": 0.92, "percent_on_the_guest": 6}, "lowest_empty_orbital": {"eV": 1.61, "percent_on_the_guest": 0}}}}, "DD-RSH-CAM": {"moments_and_shares": "Hirshfeld's and Voronoi's, in our DFT code", "nearest_atoms_of_the_replaced_atom_Å": {"Se": [2.51, 2.51, 2.52, 2.52, 2.52, 2.52]}, "by_charge": {"+1": {"is_settled": false, "nearest_atoms_Å": {"Se": [2.48, 2.48, 2.49, 2.5, 2.93], "Mo": [2.77, 2.78]}, "guest_off_its_site_Å": 0.7, "largest_move_of_a_host_atom_Å": 0.21, "the_cell's_moment_μB": 0, "highest_filled_orbital": {"eV": -0.33, "percent_on_the_guest": 0}, "lowest_empty_orbital": {"eV": 0.4, "percent_on_the_guest": 2}}, "0": {"is_settled": false, "nearest_atoms_Å": {"Se": [2.46, 2.47, 2.5, 2.5, 2.78], "Mo": [2.85, 2.86]}, "guest_off_its_site_Å": 0.61, "largest_move_of_a_host_atom_Å": 0.22, "the_cell's_moment_μB": 1, "moment_on_the_guest_μB": 0.0, "highest_filled_orbital": {"eV": -0.06, "percent_on_the_guest": 3}, "lowest_empty_orbital": {"eV": 0.69, "percent_on_the_guest": 3}}, "-1": {"is_settled": false, "nearest_atoms_Å": {"Se": [2.49, 2.49, 2.49, 2.5, 2.85, 3.07], "Mo": [2.88, 2.89]}, "guest_off_its_site_Å": 0.57, "largest_move_of_a_host_atom_Å": 0.19, "the_cell's_moment_μB": 0, "highest_filled_orbital": {"eV": 0.31, "percent_on_the_guest": 3}, "lowest_empty_orbital": {"eV": 1.27, "percent_on_the_guest": 5}}, "-2": {"is_settled": false, "nearest_atoms_Å": {"Se": [2.52, 2.52, 2.53, 2.53, 2.95, 2.97], "Mo": [2.9, 2.91]}, "guest_off_its_site_Å": 0.52, "largest_move_of_a_host_atom_Å": 0.17, "the_cell's_moment_μB": 1, "moment_on_the_guest_μB": 0.04, "highest_filled_orbital": {"eV": 0.87, "percent_on_the_guest": 6}, "lowest_empty_orbital": {"eV": 1.6, "percent_on_the_guest": 1}}}}}, "structure": {"host": {"relaxed_in": "r²SCAN+rVV10", "relaxed_by": "our DFT code", "cell": {"a": 3.305, "c": 13.093}, "sites": [["Mo", "2c", "1/3", "2/3", 0.25], ["Se", "4f", "1/3", "2/3", 0.6234]], "starting_structure": "a calculated one from the Materials Project"}, "defect_in_r²SCAN+rVV10": {"supercell_vectors_Å": [[9.916, 0.0, 0.0], [4.958, 8.588, 0.0], [0.0, 0.0, 13.093]], "the_16_nearest_atoms_from_the_guest_by_charge_Å": {"+1, not settled": [["Se", -0.62, 1.75, -1.66], ["Se", 1.22, -1.4, -1.67], ["Se", 1.16, -1.41, 1.72], ["Se", -0.59, 1.73, 1.73], ["Mo", 1.14, 2.57, 0.04], ["Mo", 2.8, -0.31, 0.04], ["Se", -2.21, -1.33, -1.51], ["Se", -2.29, -1.29, 1.69], ["Mo", -2.21, 2.66, 0.04], ["Mo", 1.2, -3.26, 0.04], ["Se", 2.78, 1.59, -1.63], ["Se", 2.77, 1.6, 1.72], ["Mo", -3.93, -0.38, 0.13], ["Mo", -2.28, -3.24, 0.0], ["Se", -3.82, 1.55, -1.56], ["Se", -0.53, -4.13, -1.6]], "0": [["Se", -0.56, 1.79, -1.62], ["Se", 1.27, -1.39, -1.62], ["Se", 1.18, -1.37, 1.75], ["Se", -0.57, 1.7, 1.76], ["Se", -2.12, -1.24, -1.33], ["Mo", 1.17, 2.6, 0.11], ["Mo", 2.84, -0.3, 0.11], ["Se", -2.29, -1.33, 1.89], ["Mo", -2.17, 2.68, 0.12], ["Mo", 1.23, -3.23, 0.11], ["Se", 2.82, 1.62, -1.55], ["Se", 2.79, 1.6, 1.78], ["Mo", -3.89, -0.35, 0.2], ["Mo", -2.23, -3.21, 0.18], ["Se", -3.79, 1.58, -1.48], ["Se", -0.52, -4.1, -1.49]], "-1": [["Se", -0.54, 1.8, -1.66], ["Se", 1.29, -1.37, -1.66], ["Se", -0.55, 1.76, 1.72], ["Se", 1.25, -1.36, 1.71], ["Se", -2.12, -1.23, -1.47], ["Mo", 1.16, 2.63, 0.05], ["Mo", 2.87, -0.31, 0.04], ["Se", -2.19, -1.28, 1.72], ["Mo", -2.16, 2.67, 0.05], ["Mo", 1.24, -3.22, 0.04], ["Se", 2.81, 1.62, -1.61], ["Se", 2.8, 1.61, 1.7], ["Mo", -3.86, -0.32, 0.08], ["Mo", -2.19, -3.19, 0.08], ["Se", -3.78, 1.61, -1.58], ["Se", -0.49, -4.09, -1.58]], "-2": [["Se", 1.31, -1.33, -1.72], ["Se", -0.49, 1.81, -1.71], ["Se", 1.31, -1.33, 1.72], ["Se", -0.5, 1.8, 1.72], ["Mo", 1.19, 2.65, 0.01], ["Mo", 2.91, -0.29, 0.0], ["Se", -2.13, -1.24, -1.62], ["Se", -2.14, -1.24, 1.64], ["Mo", -2.12, 2.69, 0.0], ["Mo", 1.27, -3.19, 0.01], ["Se", 2.84, 1.64, -1.64], ["Se", 2.84, 1.64, 1.66], ["Mo", -2.16, -3.17, 0.01], ["Mo", -3.82, -0.29, 0.01], ["Se", -3.74, 1.64, -1.63], ["Se", -3.74, 1.64, 1.64]]}}}, "notes": {"on all the methods": ["Charges from +1 to −3 were calculated, in a supercell of 54 atoms whose images lie 9.9 Å apart. There, at one mean-value k-point, away from Γ, VASP relaxed 80 defect structures with PBEsol, and then, with r²SCAN+rVV10, the best at each charge that the defect held. A relaxation stops, often at its first step in the second functional, once it is predicted to gain under 4 meV more in the first or 8 meV in the second (16 after its first step), and that gain is counted. One that runs out of steps may have up to 50 meV left. The size correction (after Kumagai and Oba) uses a static permittivity of 6.8 to 16.4 by axis. That correction takes the crystal as uniform, and served for the search's comparisons of sites, structures and spins in PBEsol and r²SCAN+rVV10, and for relaxation energies. For the formation energies and levels it was then replaced, in each functional and supercell, by a like correction for a Gaussian charge in a stack of dielectric slabs, one for each layer, with 0.6 Å of vacuum between them and the same overall permittivities. That includes a dipole across the nearest gap between layers, whose size was matched to the far atoms' potentials. None of the tests against measurements used the slabs. Of the structures in PBEsol, 52 began from random distortions, at charges of +1, 0, −1, −2 and −3. Where PBEsol left other forms near the best there, the lowest few were relaxed in r²SCAN+rVV10 too. Last, three in PBEsol began from the best structure of a nearby charge. That stage found no clearly lower state that is counted. Since the first supercell's size can decide between close structures, one more of them, at a charge of 0, was relaxed in r²SCAN+rVV10 in a larger one too. No clearly lower state came of that.", "Only the nearest neighbours are listed, so longer bonds may be left out.", "Every value leaves out spin–orbit coupling, which in r²SCAN+rVV10 hardly changes the host's gap.", "The host was relaxed with its symmetry kept. On a coarser k-mesh that both codes took, VASP's gap with the supercell's PAW files differs from our DFT code's in HSE06 by −0.001 eV (−0.1%), and in DD-RSH-CAM by +0.014 eV (+1.0%).", "DD-RSH-CAM's share of exact exchange comes from the electronic permittivity in r²SCAN, and wasn't made self-consistent. Fitted to the screening in the random-phase approximation on r²SCAN's bands, its inverse range is 1.35 Å⁻¹.", "The search can still miss a lower structure. In 91 settled defects of a random sample, twelve further random starting structures at each charge that they held lowered the least energy at some Fermi level by over 0.1 eV in 11, in r²SCAN's first supercell. The median of those falls was 0.4 eV (17% of the gap), and the largest 1.9 eV. Counting unstable charges too, 27 of 424 states fell by over 0.1 eV. This record's values include no such further random structures.", "To scale any error here, 0.1 eV is 7.2% of this crystal's gap in HSE06. The tests and other runs of ours that the methods' notes cite mostly used earlier builds of the programs."], "on r²SCAN+rVV10": ["Aligned by the mean electrostatic potential, HSE06's valence-band top lies 0.24 eV below r²SCAN+rVV10's, and its conduction-band bottom 0.18 eV above r²SCAN+rVV10's, whose gap is 0.98 eV with the supercell's settings. Unless it is said below, a deep level stays put while those edges move, so its depth changes by that edge's shift.", "With r²SCAN+rVV10, VASP also relaxed the states that are stable or nearly so in a larger supercell, of 114 atoms whose images lie 14.4 Å apart, and corrected them likewise. That changed their energies by −0.05 eV at 0, −0.12 eV at −1, −0.16 eV at −2 and −0.26 eV at −3. In that cell they and the perfect crystal were last relaxed with four k-points in place of one, which by itself changed their energies by up to 0.04 eV. One more state was run in that cell, but at a charge of +1, a filled level lies too near an empty one there to be sure that it holds its electrons, so its energy is less sure. The results include those changes, while the structures and the relaxation that follows a capture are the first cell's. Any other charge takes the change of the nearest one that was repeated. Counting from the valence-band top, the first cell alone gave (+1/0) at 0.09 eV; (0/−1) at 0.56 eV; (−1/−2) at 1.20 eV. Not all of that is settled. A still larger cell might move the formation energy by up to as much again, either way.", "At a charge of +1, it has 5 Se at 2.49 to 2.99 Å and 2 Mo at 2.81 Å, where Mo had 6 Se at 2.53 Å (of which 1 Se is now 3.13 Å away), and lies 0.6 Å off the site. At a charge of 0, with one unpaired electron and 80% of the atoms' spin on four Mo, it has 5 Se at 2.48 to 2.79 Å and 2 Mo at 2.86 Å, where Mo had 6 Se at 2.53 Å (of which 1 Se is now 3.25 Å away), and lies 0.6 Å off the site. At a charge of −1, it has 5 Se at 2.51 to 2.85 Å and 2 Mo at 2.89 Å, where Mo had 6 Se at 2.53 Å (of which 1 Se is now 3.07 Å away), and lies 0.6 Å off the site. At a charge of −2, with one unpaired electron and 63% of the atoms' spin on two Mo, it has 6 Se at 2.54 to 2.97 Å and 2 Mo at 2.92 Å, where Mo had 6 Se at 2.53 Å, and lies 0.5 Å off the site.", "At a charge of −3 it or the atoms near it can rearrange, but the best such structure that was found misses being stable by 0.17 eV where it comes nearest: it has 6 Se at 2.60 to 2.65 Å, where Mo had 6 Se at 2.53 Å.", "At a charge of 0 the defect can capture an electron from the conduction-band bottom, which frees 0.90 eV. The atoms then move, by 2.0 amu^½ Å in mass-weighted distance, and give 0.03 eV to phonons, so the emission peaks at 0.88 eV. They relax too little within the cell for the phonons' energy to be told from noise, but by a classical estimate the band is 0.09 eV wide at half its height at 300 K. As it came, that energy is 25 meV, for a Huang–Rhys factor of 1.0, which is only for information. The two states' parabolas cross 7.6 eV up, which is the classical barrier to capture without light. Any error in HSE06's gap passes into these energies. With so little relaxation the barrier can't be told from noise either. In our tests of an earlier version of this method in GaN, emission peaks were 0.15 to 0.9 eV too low, or 4 to 26% of its gap.", "Each layer's mean position in its plane was held, since in a supercell one defect can make whole layers slide, as it couldn't in a large crystal. The spin isn't settled, since in the first supercell, with two unpaired electrons the charge of +1 lies only about 0.03 eV higher than with none. That near the conduction-band bottom, and at so high a charge, (−1/−2) may not lie in the gap at all, given the error of the correction for the cell's size.", "At a charge of +1 the larger supercell gave no usable energy for its lowest state, so that charge's energy and levels aren't settled. Whether a charge more positive than 0 is stable isn't known, since that turns on an energy that this method can't give.", "These numbers aren't settled, and are only for information. With the Fermi level at the valence-band top, the formation energy came out at 2.74 eV at a charge of +1. Counted from the valence-band top, the runs put the level (+1/0) at 0.09 eV.", "The chemical potentials rest on energies at 0 K in r²SCAN+rVV10, by our DFT code, of the elements, the host and any competing phases, each relaxed within its symmetry and searched for lower magnetic states in small cells. Those phases were picked from lists of known and predicted crystals by earlier calculations and learned potentials' estimates, so one may have been missed. Unmeasured cells that seem to be only the host with a little of the guest weren't counted."], "on HSE06": ["Our DFT code then relaxed the perfect cell and eight of the defect's structures in HSE06, on the same lattice but without dispersion forces. The perfect cell's atoms moved by up to 0.02 Å, which gained 0.16 eV, and the defect's structures were given the same moves beforehand. The valence-band top and the gap of 1.41 eV are HSE06's by our DFT code for the crystal's own cell, whose atoms were relaxed likewise, but on a k-mesh and with its symmetry kept. That widened the gap by 0.02 eV.", "The study in r²SCAN has these doubts. At a charge of +1 the larger supercell gave no usable energy for its lowest state, so that charge's energy and levels aren't settled. Whether a charge more positive than 0 is stable isn't known, since that turns on an energy that this method can't give. The hybrid started only from its structures, so a level beside a charge of +1 isn't settled here either.", "At each structure's end our DFT code searched for a lower electronic state, with the net spin free. The atoms were held in that search, so it can miss a state that is lower only once they have moved. At a charge of +1 the state that counts is that search's, with opposed moments and no net spin, and lies 0.15 eV below the state with no net spin from which the search began, which is part of its gain on relaxing.", "With r²SCAN+rVV10, VASP also relaxed the states that are stable or nearly so in a larger supercell, of 114 atoms whose images lie 14.4 Å apart, and corrected them likewise. That changed their energies by −0.05 eV at 0, −0.12 eV at −1, −0.16 eV at −2 and −0.26 eV at −3. In that cell they and the perfect crystal were last relaxed with four k-points in place of one, which by itself changed their energies by up to 0.04 eV. One more state was run in that cell, but at a charge of +1, a filled level lies too near an empty one there to be sure that it holds its electrons, so its energy is less sure. HSE06 wasn't run in that cell, and its energies at those charges are given the same changes. Any other charge takes the change of the nearest one that was repeated.", "As the Fermi level rises through the gap, the defect's charge seems to go from +1 to 0, then −1, then −2. (+1/0) isn't settled, and came out 0.08 eV above the valence-band top and 1.33 eV below the conduction-band bottom. (0/−1) lies 0.43 eV above the valence-band top and 0.98 eV below the conduction-band bottom. (−1/−2) lies 1.09 eV above the valence-band top and 0.32 eV below the conduction-band bottom.", "Counting from the valence-band top, the study from r²SCAN+rVV10's energies, in HSE06's gap of 1.39 eV on r²SCAN's structure, has (+1/0) at 0.09 eV; (0/−1) at 0.49 eV; (−1/−2) at 1.16 eV. Not all of that study's levels are settled.", "At a charge of +1, it has 5 Se at 2.48 to 2.93 Å and 2 Mo at 2.77 Å, where Mo had 6 Se at 2.51 Å (of which 1 Se is now 3.14 Å away), and lies 0.7 Å off the site. At a charge of 0, with one unpaired electron and 79% of the atoms' spin on four Mo, it has 5 Se at 2.46 to 2.78 Å and 2 Mo at 2.85 Å, where Mo had 6 Se at 2.51 Å (of which 1 Se is now 3.27 Å away), and lies 0.6 Å off the site. At a charge of −1, it has 5 Se at 2.49 to 2.85 Å and 2 Mo at 2.88 Å, where Mo had 6 Se at 2.51 Å (of which 1 Se is now 3.07 Å away), and lies 0.6 Å off the site. At a charge of −2, with one unpaired electron and 61% of the atoms' spin on three Mo, it has 6 Se at 2.52 to 2.97 Å and 2 Mo at 2.90 Å, where Mo had 6 Se at 2.51 Å, and lies 0.5 Å off the site.", "At a charge of −3 it can rearrange, but the best such structure that was found misses being stable by 0.11 eV where it comes nearest: it has 6 Se at 2.58 to 2.63 Å, where Mo had 6 Se at 2.51 Å.", "The defect's own relaxation in HSE06 gained 0.16 eV at +1, 0.01 eV at 0, 0.01 eV at −1, 0.01 eV at −2 and 0.01 eV at −3.", "At a charge of 0 the defect can capture an electron from the conduction-band bottom, which frees 0.98 eV. The atoms then move, by 2.1 amu^½ Å in mass-weighted distance, and give 0.02 eV to phonons, so the emission peaks at 0.96 eV. They relax too little within the cell for the phonons' energy to be told from noise, but by a classical estimate the band is 0.08 eV wide at half its height at 300 K. As it came, that energy is 31 meV, for a Huang–Rhys factor of 0.6, which is only for information. The two states' parabolas cross 11.5 eV up, which is the classical barrier to capture without light. Any error in HSE06's gap passes into these energies. With so little relaxation the barrier can't be told from noise either. This hybrid's light, as it's calculated here, wasn't checked against measurement.", "Each layer's mean position in its plane was held, since in a supercell one defect can make whole layers slide, as it couldn't in a large crystal.", "The search can miss holes that are trapped on separate anions, and the hybrid was given a further start for them only where its notes say so, on one choice of atoms. So a state with several holes may lie lower than any here, by some tenths of an eV or more, which would move or add levels on the valence band's side."], "on DD-RSH-CAM": ["Our DFT code then relaxed the perfect cell and eight of the defect's structures in DD-RSH-CAM, on the same lattice but without dispersion forces. The perfect cell's atoms moved by up to 0.02 Å, which gained 0.14 eV, and the defect's structures were given the same moves beforehand. The valence-band top and the gap of 1.38 eV are DD-RSH-CAM's by our DFT code for the crystal's own cell, whose atoms were relaxed likewise, but on a k-mesh and with its symmetry kept. That widened the gap by 0.02 eV. DD-RSH-CAM's share of exact exchange falls from 100% at short range to 8% at long range, which is the inverse of the crystal's electronic permittivity, and is half way between at 0.4 Å. Where a band edge is made of d levels whose shell isn't full, DD-RSH-CAM's gap can be far too wide: by 1 to 3 eV in the monoxides from MnO to NiO (Liu et al., 2020, J. Phys.: Condens. Matter 32, 015502). In our tests it is 0.7 eV too wide in TiO₂, whose shell is empty, and in LiCoO₂, whose cobalt has no moment, it is 6.5 eV where HSE06 gives 4.2.", "The study in r²SCAN has these doubts. At a charge of +1 the larger supercell gave no usable energy for its lowest state, so that charge's energy and levels aren't settled. Whether a charge more positive than 0 is stable isn't known, since that turns on an energy that this method can't give. The hybrid started only from its structures, so a level beside a charge of +1 isn't settled here either.", "At each structure's end our DFT code searched for a lower electronic state, with the net spin free. The atoms were held in that search, so it can miss a state that is lower only once they have moved. At a charge of +1 the state that counts is that search's, with opposed moments and no net spin, and lies 0.14 eV below the state with no net spin from which the search began, which is part of its gain on relaxing. At a charge of −3 that search didn't finish.", "With r²SCAN+rVV10, VASP also relaxed the states that are stable or nearly so in a larger supercell, of 114 atoms whose images lie 14.4 Å apart, and corrected them likewise. That changed their energies by −0.05 eV at 0, −0.12 eV at −1, −0.16 eV at −2 and −0.26 eV at −3. In that cell they and the perfect crystal were last relaxed with four k-points in place of one, which by itself changed their energies by up to 0.04 eV. One more state was run in that cell, but at a charge of +1, a filled level lies too near an empty one there to be sure that it holds its electrons, so its energy is less sure. DD-RSH-CAM wasn't run in that cell, and its energies at those charges are given the same changes. Any other charge takes the change of the nearest one that was repeated.", "As the Fermi level rises through the gap, the defect's charge seems to go from +1 to 0, then −1, then −2. (+1/0) isn't settled, and came out 0.09 eV above the valence-band top and 1.30 eV below the conduction-band bottom. (0/−1) lies 0.45 eV above the valence-band top and 0.93 eV below the conduction-band bottom. (−1/−2) lies 1.07 eV above the valence-band top and 0.31 eV below the conduction-band bottom.", "Counting from the valence-band top, the study from r²SCAN+rVV10's energies, in HSE06's gap of 1.4 eV, has (+1/0) at 0.09 eV; (0/−1) at 0.49 eV; (−1/−2) at 1.16 eV. That puts (+1/0) 1.30 eV, (0/−1) 0.90 eV and (−1/−2) 0.23 eV below HSE06's conduction-band bottom. Not all of that study's levels are settled.", "At a charge of +1, it has 5 Se at 2.48 to 2.93 Å and 2 Mo at 2.78 Å, where Mo had 6 Se at 2.51 Å (of which 1 Se is now 3.14 Å away), and lies 0.7 Å off the site. At a charge of 0, with one unpaired electron and 79% of the atoms' spin on four Mo, it has 5 Se at 2.46 to 2.78 Å and 2 Mo at 2.86 Å, where Mo had 6 Se at 2.51 Å (of which 1 Se is now 3.27 Å away), and lies 0.6 Å off the site. At a charge of −1, it has 5 Se at 2.49 to 2.85 Å and 2 Mo at 2.88 Å, where Mo had 6 Se at 2.51 Å (of which 1 Se is now 3.07 Å away), and lies 0.6 Å off the site. At a charge of −2, with one unpaired electron and 72% of the atoms' spin on four Mo, it has 6 Se at 2.52 to 2.97 Å and 2 Mo at 2.90 Å, where Mo had 6 Se at 2.51 Å, and lies 0.5 Å off the site.", "At a charge of −3 it can rearrange, but the best such structure that was found misses being stable by 0.14 eV where it comes nearest: it has 6 Se at 2.59 to 2.64 Å, where Mo had 6 Se at 2.51 Å.", "The defect's own relaxation in DD-RSH-CAM gained 0.15 eV at +1, 0.01 eV at 0, 0.01 eV at −1, 0.01 eV at −2 and 0.00 eV at −3.", "At a charge of 0 the defect can capture an electron from the conduction-band bottom, which frees 0.93 eV. The atoms then move, by 2.1 amu^½ Å in mass-weighted distance, and give 0.02 eV to phonons, so the emission peaks at 0.91 eV. They relax too little within the cell for the phonons' energy to be told from noise, but by a classical estimate the band is 0.08 eV wide at half its height at 300 K. As it came, that energy is 31 meV, for a Huang–Rhys factor of 0.7, which is only for information. The two states' parabolas cross 10.1 eV up, which is the classical barrier to capture without light. Any error in DD-RSH-CAM's gap passes into these energies. With so little relaxation the barrier can't be told from noise either. This hybrid's light, as it's calculated here, wasn't checked against measurement.", "Each layer's mean position in its plane was held, since in a supercell one defect can make whole layers slide, as it couldn't in a large crystal.", "The search can miss holes that are trapped on separate anions, and the hybrid was given a further start for them only where its notes say so, on one choice of atoms. So a state with several holes may lie lower than any here, by some tenths of an eV or more, which would move or add levels on the valence band's side."]}, "run_times": ["HSE06 single point, with a search for lower states, in our DFT code, 2 runs (54 atoms): 168 to 351 s each on 8 vCPUs (AMD EPYC).", "HSE06 relaxation, with a search for lower states, in our DFT code, 9 runs (54 atoms): 194 to 7,853 s each on 8 vCPUs (AMD EPYC, Intel Xeon).", "HSE06 band edges of the host in our DFT code (6 atoms): 7 s on 16 vCPUs (AMD EPYC).", "HSE06 relaxation of the host's own cell in our DFT code (6 atoms): 10 s on 8 vCPUs (AMD EPYC).", "HSE06 band edges of the host in our DFT code (6 atoms): 25 s on 8 vCPUs (Intel Xeon).", "DD-RSH-CAM single point, with a search for lower states, in our DFT code, 2 runs (54 atoms): 125 to 367 s each on 8 vCPUs (AMD EPYC).", "DD-RSH-CAM relaxation, with a search for lower states, in our DFT code, 9 runs (54 atoms): 278 to 5,576 s each on 8 vCPUs (AMD EPYC, Intel Xeon).", "DD-RSH-CAM band edges of the host in our DFT code (6 atoms): 7 s on 16 vCPUs (AMD EPYC).", "DD-RSH-CAM relaxation of the host's own cell in our DFT code (6 atoms): 13 s on 8 vCPUs (AMD EPYC).", "DD-RSH-CAM band edges of the host in our DFT code (6 atoms): 30 s on 8 vCPUs (Intel Xeon).", "HSE06 single point of a reference in our DFT code, 2 runs (1 to 2 atoms): 11 to 28 s each on 8 vCPUs (AMD EPYC).", "r²SCAN+rVV10 single point, with a search for lower states, in our DFT code, 5 runs (54 atoms): 124 to 454 s each on 8 vCPUs (AMD EPYC, Intel Xeon).", "r²SCAN+rVV10 single point of a reference in our DFT code, 2 runs (1 to 2 atoms): 4 to 7 s each on 8 vCPUs (AMD EPYC, Intel Xeon).", "G₀W₀ of the host in our DFT code (6 atoms): 16 s on 16 vCPUs (AMD EPYC).", "G₀W₀ of a doped supercell in our DFT code, 2 runs (54 atoms): 88 to 162 s each on 16 vCPUs (AMD EPYC, Intel Xeon)."]}